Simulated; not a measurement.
{"property": "hyperfine couplings of a paramagnetic defect, as ESR and ENDOR would see them", "host": "crystalline InGaZnO₄, with Ga and Zn ordered in rows", "formula": "InGaZnO4", "defect": "Se on a site of O", "symbol": "Se_O", "charge": 3, "spin_S": "1/2", "lies_on": "site 2 of O's 4 kinds (1 Ga and 3 In at a mean 2.15 Å in the crystal)", "method": "Every coupling is calculated by DFT, and not measured, in the plane-wave PAW program VASP 6.6.1 (a patched build), with the tensors as in Szász, Hornos, Marsman and Gali (Phys. Rev. B 88, 075202). Each is under its method's name: the screened hybrid HSE06; DD-PBE0, an unscreened hybrid with a share of 1/ε∞ = 0.247 of exact exchange (with ε∞ from r²SCAN in our DFT code); the meta-GGA r²SCAN; or the GGA PBEsol. With less exact exchange a trapped carrier tends to spread further. The cell has 168 sites, on r²SCAN's lattice from our DFT code, with the Γ point alone, a cutoff of 405 eV and the PAW files Ga_d_GW, In_d, O, Se_GW and Zn_GW. The starting structure and the spin came from an earlier search over sites, shapes and spins, in r²SCAN and HSE06 in our DFT code. HSE06 relaxed it at that spin, aiming at forces under 0.05 eV/Å. Each method was then made self-consistent at that one structure and spin, from HSE06's orbitals. The contact term includes VASP's perturbative term for the core's polarisation at O, which VASP finds with a GGA's potential in every method. It leaves out the frozen core's polarisation at Ga, In, Se and Zn. The calculation is scalar-relativistic, with no spin–orbit coupling, and so has no g shift and no orbital term. It has no vibrations either. Nuclear spins, moments and abundances are from EasySpin's table, after Stone (IAEA INDC(NDS)-0658 and 0650). For Zn the quadrupole moment is from Stone's later table (INDC(NDS)-0833).", "lab_check": "For nuclei other than transition-metal guests' own, the method passed its check against 73 measured couplings of 45 centres: HSE06's median error in a coupling's size was 7%, with 65 within 30%. DD-PBE0's was 7%, r²SCAN's 10% and PBEsol's 19%. HSE06's median error in 16 measured quadrupole couplings' sizes was 8%, and 58 of 71 centres had the point group of their source's model. Signs weren't checked, and many of the measured values were read from abstracts or from others' tables. Another 8 measured centres have no finished calculation.", "known_error": "In tests in HSE06 on a few centres, the largest coupling of the atom with the most spin changed by up to 7% in a cell twice as large (5 centres, in SiC, AlN, Si₃N₄ and HfO₂), by up to 3% with a higher cutoff and finer grids (9 centres), and by under 1% when relaxed further (10). In the first two of those tests, weaker couplings changed by up to 11% and 6%. All of those were at the Γ point. For five more centres in smaller cells of InGaZnO₄, In₂O₃ and ZnO, three of them at a mean-value point, the higher cutoff and finer grids changed none by over 4%. In narrower gaps the spin reaches further, and the errors are larger: for Se⁺ in Si, in PBEsol, 512 sites on a mesh changed the nearest Si's coupling by about 20%, and a weaker one by over a factor of two. Each PAW file was tested on a few small radicals or free ions, against all-electron X2C in PySCF in the same functional, with the coupling's operator by our own code. Each isotope below has VASP's error in a for the worst test with s-like spin, and for the worst with pure p or d spin, whose a comes from polarisation alone, where there was such a test. Those errors are percentages of the all-electron HSE06 value, and a positive one lies on the side away from zero. With p or d spin, much of r²SCAN's and PBEsol's difference from HSE06 in a is this error in the core's treatment, so b and the atoms' spins compare the functionals more fairly. The field gradients weren't tested in that way. Quadrupole couplings of B, Zn, Ga, Ge and In may be somewhat off. Searching 47 defects again, with three times the random moves, found a state that was over 0.1 eV lower at 5 of their 154 stable charges (3%), all in oxides.", "definitions": "Couplings are for H = S·A·I, with the state's whole spin S, and include the sign of the isotope's magnetic moment. The isotropic part a is the contact term. The axial part b is half of the dipolar principal value of largest size, so an axial tensor has a + 2b along its axis and a − b across it. At g = 2, 28.0 MHz splits a line by 1 mT. Vzz is the electric field gradient's principal value of largest size, and η is |Vxx − Vyy|/|Vzz|. In the methods other than HSE06, b and Vzz are from the principal values whose axes lie nearest to HSE06's. An atom's spin is the net spin, in electrons, of all the space that is nearer to it than to any other atom, so a vacancy's is shared among its neighbours. The parts by angular momentum are those within its PAW sphere, which misses much of a diffuse orbital and can take in some of a neighbour's. Places are in Å from the defect's middle. They and the axes are in the Cartesian frame of the primitive cell below. A small v is a vacancy.", "notes": ["In the search this charge was never the lowest, at any Fermi level in the gap, so it would be seen only out of equilibrium, as after light or irradiation."], "structure_in_HSE06": {"in_words": "One Se lies between the sites, with 2 O at 1.84 to 2.28 Å, 2 In at 2.50 to 2.89 Å and 1 Ga at 2.63 Å. A 4-fold site of O is empty, 1.16 Å from the Se. Of the host's other atoms, these have drawn together: In–Ga from 3.63 to 3.01 Å and In–O from 3.38 to 2.19 Å. Of the host's other atoms, these have drawn apart: In–O from 2.17 to 2.85 Å.", "atoms_as_element_x_y_z_spin": ["Se -0.57 -0.01 0.08 0.46", "O -0.82 -0.84 1.70 0.04", "O -2.85 0.06 -0.13 0.33", "In 2.33 -1.02 -1.34 0.03", "Ga 0.74 0.09 2.36 0.02", "In -1.15 -1.27 -1.99 0.00", "O -1.04 0.96 -2.18 0.02", "In 0.60 2.12 -1.49 0.01", "O 2.18 -0.93 1.97 0.02", "O 2.18 0.91 -2.30 0.01", "O 0.59 1.90 2.11 0.01", "Zn -2.88 0.06 1.87 0.00", "O -1.02 2.92 -0.14 0.00", "O -1.13 -2.93 -0.37 0.00", "O 0.76 -2.01 -2.32 0.01"]}, "spin_on_all_atoms_by_element": {"HSE06": {"Ga": 0.02, "In": 0.04, "O": 0.48, "Se": 0.46, "Zn": 0.0}, "DD-PBE0": {"Ga": 0.02, "In": 0.04, "O": 0.48, "Se": 0.46, "Zn": 0.0}, "r²SCAN": {"Ga": 0.01, "In": 0.04, "O": 0.5, "Se": 0.44, "Zn": 0.0}, "PBEsol": {"Ga": 0.02, "In": 0.05, "O": 0.5, "Se": 0.42, "Zn": 0.01}}, "isotopes": {"⁷⁷Se": {"I": "1/2", "γ/2π_MHz/T": 8.157, "natural_abundance_percent": 7.63, "tests_on_radicals": {"with s-like spin": {"all_electron_a_in_HSE06_MHz": 1098, "VASP's_error_percent": {"HSE06": 2, "r²SCAN": -3, "PBEsol": 5}}, "with pure p spin": {"all_electron_a_in_HSE06_MHz": -26.3, "VASP's_error_percent": {"HSE06": 36, "r²SCAN": 220, "PBEsol": -86}}, "VASP's_error_in_b_in_HSE06_percent": 2}}, "¹⁷O": {"I": "5/2", "γ/2π_MHz/T": -5.774, "Q_barn": -0.0256, "natural_abundance_percent": 0.038, "tests_on_radicals": {"with s-like spin": {"all_electron_a_in_HSE06_MHz": -275, "VASP's_error_percent": {"HSE06": 3, "r²SCAN": 15, "PBEsol": 6}}, "with pure p spin": {"all_electron_a_in_HSE06_MHz": -58.8, "VASP's_error_percent": {"HSE06": 5, "r²SCAN": 69, "PBEsol": 19}}, "VASP's_error_in_b_in_HSE06_percent": 2}}, "¹¹⁵In": {"I": "9/2", "γ/2π_MHz/T": 9.386, "Q_barn": 0.77, "natural_abundance_percent": 95.71, "tests_on_radicals": {"with s-like spin": {"all_electron_a_in_HSE06_MHz": 3007, "VASP's_error_percent": {"HSE06": -3, "r²SCAN": 0, "PBEsol": 1}}, "with pure p spin": {"all_electron_a_in_HSE06_MHz": -489, "VASP's_error_percent": {"HSE06": -3, "r²SCAN": 2, "PBEsol": -2}}, "VASP's_error_in_b_in_HSE06_percent": 0}}, "⁶⁹Ga": {"I": "3/2", "γ/2π_MHz/T": 10.248, "Q_barn": 0.171, "natural_abundance_percent": 60.108, "tests_on_radicals": {"with s-like spin": {"all_electron_a_in_HSE06_MHz": 1783, "VASP's_error_percent": {"HSE06": -1, "r²SCAN": -3, "PBEsol": 0}}, "with pure p spin": {"all_electron_a_in_HSE06_MHz": -310, "VASP's_error_percent": {"HSE06": 22, "r²SCAN": 31, "PBEsol": 5}}, "VASP's_error_in_b_in_HSE06_percent": -2}}, "⁶⁷Zn": {"I": "5/2", "γ/2π_MHz/T": 2.669, "Q_barn": 0.122, "natural_abundance_percent": 4.1, "tests_on_radicals": {"with s-like spin": {"all_electron_a_in_HSE06_MHz": 577, "VASP's_error_percent": {"HSE06": -2, "r²SCAN": -1, "PBEsol": 0}}, "VASP's_error_in_b_in_HSE06_percent": 3}}}, "about_the_shells": "No symmetry was imposed on the runs. The approximate point group has those of the crystal's operations that keep the nearby atoms within 0.07 Å (0.2 Å in a flexible network, if its bonds match), and the main spins and their couplings within 15%, in HSE06 or on a mesh if one was run. Spins and tensors are averaged over it, since the supercell and its k-point often have less symmetry than the defect. Where they split like nuclei by more than that, the group found is too low. A shell is the nuclei of one element that lie about as far from the defect's middle and whose principal values match within about 5% of the largest, by symmetry or by chance. Its values are their mean, and its place, neighbours and axis are those of one of them. Only the defect's own atoms, those with the most spin and the most strongly coupled are given, and none that lies nearly as close to the defect's image in the next cell. The values are for one frozen structure, whose spin can be gathered on fewer atoms than ESR finds. A real centre that hops or tunnels between like distortions shows their average, and one on another of the host's sites may differ.", "approximate_point_group": "C1", "shells": [{"nucleus": "⁷⁷Se", "count": 1, "role": "the defect's own and the one with the most spin in HSE06", "place_Å": "-0.57 -0.01 0.08", "neighbours": "1 O at 1.84 Å, 2 In at 2.50 to 2.89 Å and 1 Ga at 2.63 Å", "spin_on_each_atom": {"HSE06": 0.461, "DD-PBE0": 0.461, "r²SCAN": 0.444, "PBEsol": 0.421}, "spin_in_its_sphere_in_HSE06": {"s": 0.029, "p": 0.291, "d": 0.006}, "isotropic_a_MHz": {"HSE06": 753, "DD-PBE0": 741, "r²SCAN": 776, "PBEsol": 696}, "axial_b_MHz": {"HSE06": 251, "DD-PBE0": 251, "r²SCAN": 242, "PBEsol": 225}, "principal_values_in_HSE06_MHz": [1255, 506, 497], "axis_of_b_in_HSE06": "0.96 -0.21 0.18"}, {"nucleus": "¹⁷O", "count": 1, "place_Å": "-2.85 0.06 -0.13", "from_the_nearest_atom_with_the_most_spin_Å": 2.28, "neighbours": "1 Zn at 2.00 Å, 2 In at 2.18 to 2.19 Å and 1 Se at 2.28 Å", "spin_on_each_atom": {"HSE06": 0.325, "DD-PBE0": 0.325, "r²SCAN": 0.315, "PBEsol": 0.285}, "spin_in_its_sphere_in_HSE06": {"s": 0.015, "p": 0.276}, "isotropic_a_MHz": {"HSE06": -112, "DD-PBE0": -112, "r²SCAN": -120, "PBEsol": -81.5}, "core's_part_of_a_in_HSE06_MHz": 45.0, "axial_b_MHz": {"HSE06": -52.3, "DD-PBE0": -52.3, "r²SCAN": -50.3, "PBEsol": -43.7}, "principal_values_in_HSE06_MHz": [-216, -60.1, -59.2], "axis_of_b_in_HSE06": "1.00 -0.08 -0.04", "quadrupole_coupling_eQVzz/h_MHz": {"HSE06": -4.64, "DD-PBE0": -4.63, "r²SCAN": -4.37, "PBEsol": -3.8}, "η_in_HSE06": 0.34}, {"nucleus": "¹¹⁵In", "count": 1, "place_Å": "-4.45 -0.98 -1.19", "from_the_nearest_atom_with_the_most_spin_Å": 4.19, "neighbours": "6 O at 2.14 to 2.22 Å", "spin_on_each_atom": {"HSE06": 0.008, "DD-PBE0": 0.008, "r²SCAN": 0.008, "PBEsol": 0.01}, "spin_in_its_sphere_in_HSE06": {"s": 0.002, "p": 0.004, "d": 0.005}, "isotropic_a_MHz": {"HSE06": 39.8, "DD-PBE0": 40.1, "r²SCAN": 51.8, "PBEsol": 83.3}, "axial_b_MHz": {"HSE06": 7.85, "DD-PBE0": 7.88, "r²SCAN": 7.63, "PBEsol": 7.75}, "principal_values_in_HSE06_MHz": [55.5, 32.1, 31.7], "axis_of_b_in_HSE06": "0.59 0.52 0.62", "quadrupole_coupling_eQVzz/h_MHz": {"HSE06": 130, "DD-PBE0": 130, "r²SCAN": 124, "PBEsol": 127}, "η_in_HSE06": 0.21}, {"nucleus": "¹¹⁵In", "count": 1, "place_Å": "-2.75 1.94 -1.23", "from_the_nearest_atom_with_the_most_spin_Å": 3.2, "neighbours": "6 O at 2.15 to 2.27 Å", "spin_on_each_atom": {"HSE06": -0.003, "DD-PBE0": -0.003, "r²SCAN": -0.003, "PBEsol": -0.002}, "spin_in_its_sphere_in_HSE06": {"s": -0.002, "p": -0.002}, "isotropic_a_MHz": {"HSE06": -51.8, "DD-PBE0": -50.9, "r²SCAN": -53.2, "PBEsol": -43.1}, "axial_b_MHz": {"HSE06": -1.62, "DD-PBE0": -1.6, "r²SCAN": -1.67, "PBEsol": -1.28}, "principal_values_in_HSE06_MHz": [-55.1, -50.8, -49.6], "axis_of_b_in_HSE06": "-0.06 0.75 -0.66", "quadrupole_coupling_eQVzz/h_MHz": {"HSE06": 196, "DD-PBE0": 196, "r²SCAN": 187, "PBEsol": 190}, "η_in_HSE06": 0.37}, {"nucleus": "⁶⁹Ga", "count": 1, "place_Å": "0.74 0.09 2.36", "from_the_nearest_atom_with_the_most_spin_Å": 2.63, "neighbours": "4 O at 1.81 to 1.93 Å and 1 Se at 2.63 Å", "spin_on_each_atom": {"HSE06": 0.015, "DD-PBE0": 0.015, "r²SCAN": 0.014, "PBEsol": 0.017}, "spin_in_its_sphere_in_HSE06": {"s": -0.001, "d": 0.005}, "isotropic_a_MHz": {"HSE06": -28.1, "DD-PBE0": -28.2, "r²SCAN": -27.9, "PBEsol": -11.9}, "axial_b_MHz": {"HSE06": 2.68, "DD-PBE0": 2.68, "r²SCAN": 2.58, "PBEsol": 2.72}, "principal_values_in_HSE06_MHz": [-31.1, -30.4, -22.7], "axis_of_b_in_HSE06": "-0.02 -0.24 0.97", "quadrupole_coupling_eQVzz/h_MHz": {"HSE06": 30.9, "DD-PBE0": 31.0, "r²SCAN": 29.8, "PBEsol": 29.8}, "η_in_HSE06": 0.92}, {"nucleus": "¹¹⁵In", "count": 1, "place_Å": "0.60 2.12 -1.49", "from_the_nearest_atom_with_the_most_spin_Å": 2.89, "neighbours": "5 O at 2.08 to 2.25 Å and 1 Se at 2.89 Å", "spin_on_each_atom": {"HSE06": 0.009, "DD-PBE0": 0.009, "r²SCAN": 0.009, "PBEsol": 0.012}, "spin_in_its_sphere_in_HSE06": {"s": 0.001, "p": 0.001, "d": 0.001}, "isotropic_a_MHz": {"HSE06": 25.2, "DD-PBE0": 24.4, "r²SCAN": 31.9, "PBEsol": 46.6}, "axial_b_MHz": {"HSE06": 2.78, "DD-PBE0": 2.79, "r²SCAN": 2.76, "PBEsol": 3.47}, "principal_values_in_HSE06_MHz": [30.7, 22.7, 22.1], "axis_of_b_in_HSE06": "0.13 0.81 -0.57", "quadrupole_coupling_eQVzz/h_MHz": {"HSE06": 209, "DD-PBE0": 210, "r²SCAN": 198, "PBEsol": 197}, "η_in_HSE06": 0.48}, {"nucleus": "¹⁷O", "count": 1, "place_Å": "-0.82 -0.84 1.70", "from_the_nearest_atom_with_the_most_spin_Å": 1.84, "neighbours": "1 Se at 1.84 Å, 1 Ga at 1.93 Å and 1 Zn at 2.11 Å", "spin_on_each_atom": {"HSE06": 0.036, "DD-PBE0": 0.036, "r²SCAN": 0.04, "PBEsol": 0.044}, "spin_in_its_sphere_in_HSE06": {"s": 0.001, "p": 0.025}, "isotropic_a_MHz": {"HSE06": -2.84, "DD-PBE0": -2.75, "r²SCAN": -6.88, "PBEsol": -1.9}, "core's_part_of_a_in_HSE06_MHz": 4.66, "axial_b_MHz": {"HSE06": -7.7, "DD-PBE0": -7.7, "r²SCAN": -7.75, "PBEsol": -7.99}, "principal_values_in_HSE06_MHz": [-18.2, 6.4, 3.32], "axis_of_b_in_HSE06": "0.94 -0.26 0.22", "quadrupole_coupling_eQVzz/h_MHz": {"HSE06": -7.39, "DD-PBE0": -7.38, "r²SCAN": -7.27, "PBEsol": -6.48}, "η_in_HSE06": 0.65}, {"nucleus": "⁶⁷Zn", "count": 1, "place_Å": "-2.88 0.06 1.87", "from_the_nearest_atom_with_the_most_spin_Å": 2.92, "neighbours": "4 O at 1.94 to 2.15 Å", "spin_on_each_atom": {"HSE06": 0.0, "DD-PBE0": 0.0, "r²SCAN": 0.001, "PBEsol": 0.003}, "spin_in_its_sphere_in_HSE06": {"s": -0.001, "p": -0.001, "d": 0.001}, "isotropic_a_MHz": {"HSE06": -5.65, "DD-PBE0": -5.59, "r²SCAN": -5.68, "PBEsol": -3.9}, "axial_b_MHz": {"HSE06": 0.34, "DD-PBE0": 0.34, "r²SCAN": 0.41, "PBEsol": 0.44}, "principal_values_in_HSE06_MHz": [-6.18, -5.8, -4.98], "axis_of_b_in_HSE06": "0.77 -0.61 0.17", "quadrupole_coupling_eQVzz/h_MHz": {"HSE06": 27.2, "DD-PBE0": 27.3, "r²SCAN": 27.1, "PBEsol": 27.2}, "η_in_HSE06": 0.34}], "agreement_between_methods": {"about": "Each is against HSE06. The overlap is 1 − Σ|s − s′|/Σ(|s| + |s′|) over all atoms, and is 1 where their spins are the same. The counts and the mean are over the shells above that have a principal value of 5 MHz or more in HSE06, and the mean is of the changes' sizes, in the principal value whose axis lies nearest to that of HSE06's largest. DD-PBE0 has nearly HSE06's share of exact exchange in this host, so their agreement is little test.", "DD-PBE0": {"overlap_of_the_atoms'_spins": 1.0, "shells_with_the_same_sign_of_a": "8 of 8", "same_strongest_shell": true, "mean_change_in_the_largest_principal_value_percent": 1}, "r²SCAN": {"overlap_of_the_atoms'_spins": 0.97, "shells_with_the_same_sign_of_a": "8 of 8", "same_strongest_shell": true, "mean_change_in_the_largest_principal_value_percent": 9}, "PBEsol": {"overlap_of_the_atoms'_spins": 0.92, "shells_with_the_same_sign_of_a": "8 of 8", "same_strongest_shell": true, "mean_change_in_the_largest_principal_value_percent": 34}}, "host_crystal": {"space_group": "P2/m", "primitive_cell_Å": ["6.6346 0.0248 0.0275", "-1.6479 2.8543 0.0000", "1.6985 0.9806 8.6074"], "supercell_matrix": [[-2, -3, 1], [0, 3, -1], [-1, -3, -1]], "nearest_image_Å": 13.2}, "run_times": ["a rough start in PBEsol or PBEsol+U, an HSE06 relaxation, and the couplings in HSE06 and then in the three other methods, in VASP (168 atoms): 8,270 s on 32 vCPUs (Intel Xeon)."]}